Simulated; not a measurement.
{"formula": "Sr2MnHfSe5", "space_group": "Cmc2_1", "property": "electric field gradients and quadrupole couplings", "method": {"name": "r²SCAN+rVV10", "program": "dft", "known_error": "In our tests on 74 crystals, none a known magnet or with a U, 83 quadrupole couplings lay typically 10% from the measured ones, but small ones can be far off, and in four salts with nearly degenerate d orbitals Fe's Mössbauer splittings were mostly 1.6 to 3 times too large."}, "notes": ["The gradients are for atoms at rest. Vzz is the tensor's principal value of largest size. A coupling is the size of eQVzz/h, for the isotope's tabulated quadrupole moment Q (Stone, IAEA, INDC(NDS)-0833, 2021). A site's number counts its element's sites in the structure's order.", "Spin–orbit coupling is left out, which can move the gradients at and beside Hf. In our tests it moved some heavy elements' by next to nothing, and Bi's in Bi₂Se₃ by over half.", "The gradients are those of the magnetic state, whose order, uneven filling of the orbitals or slight distortion can give a site a gradient or an asymmetry that the structure's symmetry forbids. Where it makes a site's atoms differ, the largest is given. An NQR line leaves out the hyperfine field of that order, which would split it.", "The remaining notes are on the crystal's structure and ground state.", "Without a U, the gap in r²SCAN+rVV10 of a compound with moments on an open d shell can be several times too narrow.", "r²SCAN+rVV10 can choose the wrong magnetic order, or give one to a crystal that really has none."], "caution": "Some of these results are doubtful; see the notes after them.", "structure": {"cell": {"a": 4.048, "b": 17.795, "c": 12.902}, "sites": [["Sr", "4a", 0, 0.1047, 0], ["Sr", "4a", 0, 0.1262, 0.364], ["Mn", "4a", 0, 0.4401, 0.2342], ["Hf", "4a", 0, 0.211, 0.6542], ["Se", "4a", 0, 0.0618, 0.6225], ["Se", "4a", 0, 0.2808, 0.0139], ["Se", "4a", 0, 0.3016, 0.297], ["Se", "4a", 0, 0.3574, 0.6757], ["Se", "4a", 0, 0.5015, 0.4028]], "relaxed_in": "r²SCAN+rVV10", "starting_structure": "a calculated one from the Alexandria database"}, "values": {"sites": {"Sr1": {"Vzz_1e21_V_per_m2": 5.62, "asymmetry": 0.94, "isotope": "87Sr", "quadrupole_coupling_size_MHz": 41.4, "highest_NQR_line_MHz": 6.39}, "Sr2": {"Vzz_1e21_V_per_m2": 2.77, "asymmetry": 0.08, "isotope": "87Sr", "quadrupole_coupling_size_MHz": 20.4, "highest_NQR_line_MHz": 3.4}, "Mn": {"Vzz_1e21_V_per_m2": 5.11, "asymmetry": 0.68, "Vzz_axis": "towards a neighbouring Se", "isotope": "55Mn", "quadrupole_coupling_size_MHz": 40.7, "highest_NQR_line_MHz": 11.4}, "Hf": {"Vzz_1e21_V_per_m2": -15.7, "asymmetry": 0.29, "isotope": "177Hf", "quadrupole_coupling_size_MHz": 1278, "highest_NQR_line_MHz": 272}, "Se1": {"Vzz_1e21_V_per_m2": -0.59, "asymmetry": 0.65}, "Se2": {"Vzz_1e21_V_per_m2": -9.57, "asymmetry": 0.8}, "Se3": {"Vzz_1e21_V_per_m2": 4.85, "asymmetry": 0.33}, "Se4": {"Vzz_1e21_V_per_m2": -3.87, "asymmetry": 0.24}, "Se5": {"Vzz_1e21_V_per_m2": 5.24, "asymmetry": 0.65}}}, "ground_state": {"method": "r²SCAN+rVV10", "program": "dft", "energy_above_hull_meV_per_atom": 29, "magnetic_order": "antiferromagnetic"}, "notes_on_the_results": {"notes": ["By Löwdin's projections, Mn's d orbitals hold 5.40 electrons, and dxy + dx²−y² − (dxz + dyz)/2 − dz² is +0.07, with z along the axis of Vzz. These counts move charge from anions to cations, so they compare only between sites with like neighbours, and to about 0.03 electron. A positive imbalance makes Vzz more positive, but uneven p orbitals, which aren't counted, often outweigh it.", "Where the asymmetry is near 1, Vzz's sign and axis say little."]}, "run_times": {"this_property": ["r²SCAN+rVV10 single point with electric field gradients (36 atoms, 48 k-points, spin-polarised): 5.4 min on 16 vCPUs (AMD EPYC).", "r²SCAN+rVV10 single point (36 atoms, 48 k-points, spin-polarised): 7.2 min on 16 vCPUs (AMD EPYC).", "Together these used 3.4 vCPU-hours."]}}